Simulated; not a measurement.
{"material": "TiGa₃ on 3C-SiC(110)", "family": "contacts to silicon carbide", "design": {"semiconductor": "3C-SiC", "face": "(110)", "contact": "TiGa3"}, "name": "TiGa₃ on 3C-SiC(110)", "semiconductor": "3C-SiC", "semiconductor_face": "(110)", "contact": "TiGa3", "contact_structure": "relaxed from COD 1533859", "contact_space_group": "I4/mmm", "spin": "none, so any magnetic order is left out", "terminating_element": null, "segregated_element": null, "method": "Periodic cells of alternating semiconductor and contact, each with two interfaces and its own orientation of the contact, which takes the strain. The learned potential PET-MAD chose each cell's endings and arrangement. Our DFT code then relaxed all but the semiconductor's middle in r²SCAN (PAW, 480 eV). A barrier joins r²SCAN's Fermi level to the bulk's HSE06 band edges through the electrostatic potential in that middle, with spin–orbit coupling in the valence edge. It and the interface energy are means of the cell's two interfaces. The interface energy is against the bulk semiconductor and the strained contact, whose strain energy is the learned potential's, at the chemical potentials given, which are in the middle of any range that is left free, and against the pure element for any added atoms. That with no reservoir has each cell at the potentials that favour it least, of those that the two crystals allow. A relaxation has settled once its forces are under 0.12 eV/Å and the next step promises under 0.03 eV, or once they are under 0.35 eV/Å and two steps have gained under 0.03 eV.", "check_against_measurements": {"summary": "This method failed its comparison with measurements on such contacts. Against 8 published barriers of cleanly laid or reacted contacts on bare 6H-SiC, it was 0.39 eV off (root mean square), and 0.18 eV too high on average. Seven more, on oxygen-covered 3C-SiC, were 0.71 eV too low. Over all 15, the difference between two contacts was 0.51 eV off, which is worse than the 0.41 eV of predicting none, and had the right sign in only 12 of 23 pairs that differ by 0.2 eV or more. Most compounds, and interface energies, are unchecked. The calculated gaps are 0.11 to 0.14 eV under the measured ones in Hara's thesis (Kyoto University). So these values are this method's, and aren't known to be a real contact's.", "properties": {}}, "notes": ["every interface is clean and at 0 K; the search lets the outer 3 to 4 Å of each crystal mix, which for a reactive metal can take up most or all of the contact, as that may be only 11 Å thick", "the search is short and can miss the lowest arrangement, and the barriers have no image lowering or band bending", "the k-mesh is shifted to leave out the zone's centre, so states at a band's very edge aren't sampled; a negative barrier means that the Fermi level lies in the band, and its size is rough", "VASP supplied the band edges' small steps from the k-mesh to the true extrema, and the spin–orbit shift"], "electron_barrier_eV": 0.46, "hole_barrier_eV": 1.77, "hse06_band_gap_eV": 2.22, "interface_energy_J_per_m2": 2.27, "interface_energy_with_no_reservoir_J_per_m2": 2.59, "values_are": "means over the cells", "cells_without_a_result": 0, "barrier_standard_error_eV": 0.16, "barrier_standard_error_is": "from the 0.27 eV by which such a contact's cells usually scatter", "chemical_potentials_against_the_elements_eV": {"Si": -0.36, "C": -0.36, "Ti": -0.8, "Ga": -0.27}, "cells": [{"contact_face": "(001)", "contact_strains_percent": [1.8, -7.0], "area_angstrom2": 67.0, "formula": "C70Ga50Si70Ti20", "electron_barrier_eV": 0.42, "hole_barrier_eV": 1.81, "interface_energy_J_per_m2": 2.09, "k_mesh": [6, 2, 1], "largest_force_eV_per_angstrom": 0.107, "relaxation_settled": true, "thickest_mixed_layer_angstrom": 0.0, "contact_atoms": 70, "contact_atoms_over_3.6_angstrom_from_the_semiconductors": 50, "structure_from_the_learned_potential": {"lattice_angstrom": [[3.079, 4.354, 0.0], [-9.236, 8.707, 0.0], [-3.499, 3.911, 37.486]], "species": ["Ga", "Ga", "Ga", "Ga", "Ga", "Ga", "Ga", "Ga", "Ga", "Ga", "Ga", "Ti", "Ti", "Ti", "Ga", "Ga", "Ga", "Ti", "Ga", "Ti", "C", "C", "Si", "C", "C", "C", "Si", "Si", "Si", "Si", "C", "C", "Si", "Si", "Si", "C", "Si", "C", "Si", "C", "Si", "C", "Si", "C", "Si", "C", "Si", "C", "Si", "C", "Si", "C", "Si", "C", "Si", "C", "Si", "C", "Si", "C", "Si", "C", "Si", "C", "Si", "C", "Si", "C", "Si", "C", "Si", "C", "Si", "C", "Si", "C", "Si", "C", "Si", "C", "Si", "C", "Si", "C", "Si", "C", "Si", "C", "Si", "C", "Si", "C", "Si", "C", "Si", "C", "Si", "C", "Si", "C", "Si", "C", "Si", "C", "Si", "C", "Si", "C", "Si", "C", "Si", "C", "Si", "C", "Si", "C", "Si", "C", "Si", "C", "Si", "Si", "Si", "C", "Si", "Si", "C", "C", "C", "C", "C", "Si", "C", "Si", "Si", "C", "Si", "Si", "C", "C", "C", "Si", "Si", "C", "C", "C", "Si", "C", "Si", "Si", "Si", "Si", "Si", "Si", "C", "C", "Si", "C", "C", "C", "Ga", "Ti", "Ga", "Ga", "Ti", "Ga", "Ti", "Ti", "Ti", "Ga", "Ga", "Ga", "Ga", "Ga", "Ga", "Ga", "Ga", "Ga", "Ga", "Ga", "Ti", "Ti", "Ti", "Ti", "Ti", "Ga", "Ga", "Ga", "Ga", "Ga", "Ga", "Ga", "Ga", "Ga", "Ga", "Ga", "Ga", "Ga", "Ga", "Ga", "Ti", "Ti", "Ti", "Ti", "Ti", "Ga", "Ga", "Ga", "Ga", "Ga"], "cartesian_positions_angstrom": [[-1.242, 7.489, -12.925], [1.014, 6.196, -12.917], [-5.539, 10.195, -12.904], [-7.08, 7.94, -12.852], [-4.812, 6.759, -12.79], [-3.314, 8.975, -12.746], [1.485, 2.581, -12.76], [-0.076, 0.392, -12.745], [-2.688, 5.279, -12.681], [-0.581, 3.996, -12.627], [-0.208, 6.767, -10.64], [-0.192, 2.229, -10.598], [-3.062, 7.202, -10.579], [-6.011, 11.728, -10.583], [-4.347, 4.885, -10.523], [-7.362, 9.333, -10.471], [-4.785, 9.245, -10.451], [-6.156, 6.973, -10.441], [1.1, 4.57, -10.317], [-1.643, 4.462, -9.862], [-0.07, 3.275, -8.494], [-3.042, 7.646, -8.46], [1.504, 2.238, -8.448], [-6.189, 11.966, -8.458], [-6.152, 7.577, -8.437], [-2.988, 3.333, -8.419], [-4.561, 6.596, -8.397], [-1.485, 6.678, -8.395], [-4.65, 10.937, -8.386], [-1.564, 2.154, -8.364], [-7.714, 9.782, -6.958], [-1.515, 5.458, -6.94], [-3.071, 8.718, -6.96], [-9.241, 8.687, -6.954], [-6.167, 8.694, -6.951], [-4.602, 5.435, -6.93], [-0.013, 4.336, -6.943], [-4.628, 9.768, -6.929], [-3.053, 4.386, -6.914], [1.53, 5.391, -6.888], [-4.623, 10.88, -5.382], [-6.163, 7.619, -5.396], [-1.531, 6.549, -5.379], [-3.069, 3.274, -5.386], [-4.615, 6.539, -5.382], [-3.074, 7.629, -5.402], [-7.699, 10.88, -5.393], [-6.158, 11.967, -5.396], [-1.542, 2.173, -5.373], [-0.007, 3.257, -5.399], [-6.157, 8.708, -3.848], [-4.618, 9.796, -3.848], [-3.079, 4.354, -3.848], [-1.539, 5.442, -3.848], [-3.079, 8.708, -3.848], [-4.618, 5.442, -3.848], [-9.236, 8.708, -3.848], [-7.696, 9.796, -3.848], [0.0, 4.354, -3.848], [1.539, 5.442, -3.848], [-4.618, 10.884, -2.309], [-6.157, 7.619, -2.309], [-1.539, 6.531, -2.309], [-3.079, 3.265, -2.309], [-4.618, 6.531, -2.309], [-3.079, 7.619, -2.309], [-7.696, 10.884, -2.309], [-6.157, 11.973, -2.309], [-1.539, 2.177, -2.309], [0.0, 3.265, -2.309], [-6.157, 8.708, -0.77], [-4.618, 9.796, -0.77], [-3.079, 4.354, -0.77], [-1.539, 5.442, -0.77], [-3.079, 8.708, -0.77], [-4.618, 5.442, -0.77], [-9.236, 8.708, -0.77], [-7.696, 9.796, -0.77], [0.0, 4.354, -0.77], [1.539, 5.442, -0.77], [-4.618, 10.884, 0.77], [-6.157, 7.619, 0.77], [-1.539, 6.531, 0.77], [-3.079, 3.265, 0.77], [-4.618, 6.531, 0.77], [-3.079, 7.619, 0.77], [-7.696, 10.884, 0.77], [-6.157, 11.973, 0.77], [-1.539, 2.177, 0.77], [0.0, 3.265, 0.77], [-6.157, 8.708, 2.309], [-4.618, 9.796, 2.309], [-3.079, 4.354, 2.309], [-1.539, 5.442, 2.309], [-3.079, 8.708, 2.309], [-4.618, 5.442, 2.309], [-9.236, 8.708, 2.309], [-7.696, 9.796, 2.309], [0.0, 4.354, 2.309], [1.539, 5.442, 2.309], [-4.618, 10.884, 3.848], [-6.157, 7.619, 3.848], [-1.539, 6.531, 3.848], [-3.079, 3.265, 3.848], [-4.618, 6.531, 3.848], [-3.079, 7.619, 3.848], [-7.696, 10.884, 3.848], [-6.157, 11.973, 3.848], [-1.539, 2.177, 3.848], [0.0, 3.265, 3.848], [-6.157, 8.708, 5.391], [-4.617, 9.797, 5.394], [-3.08, 4.353, 5.385], [-1.54, 5.44, 5.391], [-3.079, 8.708, 5.387], [-4.618, 5.442, 5.387], [-9.235, 8.705, 5.39], [-7.697, 9.795, 5.395], [0.001, 4.353, 5.387], [1.54, 5.44, 5.388], [-4.619, 6.532, 6.922], [-1.538, 2.173, 6.923], [-1.54, 6.526, 6.93], [-3.08, 3.26, 6.924], [1.539, 2.171, 6.938], [-4.617, 10.883, 6.938], [0.001, 3.262, 6.929], [-3.079, 7.618, 6.929], [-6.158, 11.969, 6.937], [-6.157, 7.621, 6.939], [-4.62, 5.444, 8.459], [-3.084, 4.35, 8.453], [1.54, 5.441, 8.464], [-3.079, 8.71, 8.46], [0.004, 4.35, 8.463], [-1.542, 5.433, 8.476], [-0.002, -0.005, 8.471], [-6.154, 8.712, 8.477], [-7.697, 9.79, 8.49], [-4.615, 9.802, 8.491], [-3.09, 3.234, 9.991], [-4.622, 6.534, 10.0], [-1.538, 2.182, 10.005], [-3.079, 7.597, 10.006], [0.01, 3.24, 10.012], [-6.163, 11.949, 10.026], [-1.547, 6.51, 10.033], [-6.154, 7.61, 10.033], [-7.693, 10.864, 10.051], [-4.615, 10.888, 10.052], [-3.089, 4.403, 11.44], [0.01, 4.429, 11.459], [-3.097, 8.782, 11.456], [-0.013, 0.074, 11.475], [-4.621, 5.446, 11.478], [1.536, 5.471, 11.496], [-6.128, 8.774, 11.51], [-1.542, 5.408, 11.528], [-4.615, 9.812, 11.557], [-7.684, 9.766, 11.559], [-3.053, 7.127, 13.461], [-4.636, 5.03, 13.474], [0.274, 2.938, 13.549], [-0.312, 7.098, 13.546], [1.625, 5.345, 13.576], [-6.417, 11.521, 13.581], [-1.649, 4.813, 13.617], [-7.784, 9.221, 13.638], [-4.479, 9.704, 13.705], [-5.83, 7.366, 13.736], [-1.456, 2.917, 15.796], [0.086, 5.093, 15.824], [-4.701, 11.496, 15.858], [-3.435, 4.419, 15.876], [-6.214, 9.301, 15.884], [-1.927, 6.556, 15.906], [2.389, 4.121, 15.933], [-4.057, 7.889, 15.889], [-5.634, 5.689, 15.924], [0.847, 1.884, 16.0], [-0.122, 6.998, 18.043], [-3.785, 6.176, 18.029], [-4.4, 9.677, 18.015], [-8.081, 8.774, 18.08], [0.507, 3.524, 18.086], [-1.654, 4.815, 18.062], [-2.249, 8.348, 18.135], [-5.928, 7.491, 18.036], [-6.553, 10.97, 18.138], [-1.03, 1.355, 18.124], [0.197, 5.272, 20.255], [-3.495, 4.432, 20.259], [-4.103, 7.896, 20.267], [-4.714, 11.395, 20.289], [0.825, 1.808, 20.296], [-1.951, 6.586, 20.27], [-5.65, 5.735, 20.286], [-6.254, 9.205, 20.294], [2.37, 3.989, 20.323], [-1.348, 3.104, 20.284], [-1.653, 4.84, 22.462], [-2.276, 8.303, 22.481], [-5.965, 7.476, 22.512], [-6.556, 10.964, 22.526], [-1.014, 1.376, 22.494], [-0.108, 7.027, 22.431], [-3.807, 6.146, 22.547], [-4.417, 9.616, 22.501], [-8.093, 8.811, 22.559], [0.521, 3.562, 22.482]]}, "structure_relaxed_in_r2scan": {"lattice_angstrom": [[3.079, 4.354, 0.0], [-9.236, 8.707, 0.0], [-3.46, 3.906, 37.445]], "species": ["Ga", "Ga", "Ga", "Ga", "Ga", "Ga", "Ga", "Ga", "Ga", "Ga", "Ga", "Ti", "Ti", "Ti", "Ga", "Ga", "Ga", "Ti", "Ga", "Ti", "C", "C", "Si", "C", "C", "C", "Si", "Si", "Si", "Si", "C", "C", "Si", "Si", "Si", "C", "Si", "C", "Si", "C", "Si", "C", "Si", "C", "Si", "C", "Si", "C", "Si", "C", "Si", "C", "Si", "C", "Si", "C", "Si", "C", "Si", "C", "Si", "C", "Si", "C", "Si", "C", "Si", "C", "Si", "C", "Si", "C", "Si", "C", "Si", "C", "Si", "C", "Si", "C", "Si", "C", "Si", "C", "Si", "C", "Si", "C", "Si", "C", "Si", "C", "Si", "C", "Si", "C", "Si", "C", "Si", "C", "Si", "C", "Si", "C", "Si", "C", "Si", "C", "Si", "C", "Si", "C", "Si", "C", "Si", "C", "Si", "C", "Si", "C", "Si", "Si", "Si", "C", "Si", "Si", "C", "C", "C", "C", "C", "Si", "C", "Si", "Si", "C", "Si", "Si", "C", "C", "C", "Si", "Si", "C", "C", "C", "Si", "C", "Si", "Si", "Si", "Si", "Si", "Si", "C", "C", "Si", "C", "C", "C", "Ga", "Ti", "Ga", "Ga", "Ti", "Ga", "Ti", "Ti", "Ti", "Ga", "Ga", "Ga", "Ga", "Ga", "Ga", "Ga", "Ga", "Ga", "Ga", "Ga", "Ti", "Ti", "Ti", "Ti", "Ti", "Ga", "Ga", "Ga", "Ga", "Ga", "Ga", "Ga", "Ga", "Ga", "Ga", "Ga", "Ga", "Ga", "Ga", "Ga", "Ti", "Ti", "Ti", "Ti", "Ti", "Ga", "Ga", "Ga", "Ga", "Ga"], "cartesian_positions_angstrom": [[-1.262, 7.5, -12.924], [0.974, 6.192, -12.888], [-5.548, 10.174, -12.906], [-7.09, 7.919, -12.857], [-4.836, 6.779, -12.77], [-3.326, 9.01, -12.734], [1.473, 2.58, -12.722], [-0.072, 0.409, -12.745], [-2.686, 5.294, -12.687], [-0.592, 3.992, -12.636], [-0.216, 6.771, -10.631], [-0.204, 2.246, -10.577], [-3.063, 7.26, -10.58], [-6.041, 11.735, -10.533], [-4.348, 4.936, -10.589], [-7.388, 9.329, -10.455], [-4.832, 9.265, -10.455], [-6.174, 6.988, -10.43], [1.064, 4.593, -10.23], [-1.67, 4.459, -9.9], [-0.067, 3.281, -8.499], [-3.036, 7.667, -8.451], [1.509, 2.243, -8.444], [-6.182, 11.96, -8.421], [-6.151, 7.543, -8.42], [-2.983, 3.304, -8.4], [-4.54, 6.609, -8.406], [-1.494, 6.681, -8.406], [-4.654, 10.93, -8.379], [-1.554, 2.149, -8.366], [-7.708, 9.778, -6.953], [-1.512, 5.459, -6.935], [-3.065, 8.728, -6.958], [-9.236, 8.686, -6.939], [-6.165, 8.68, -6.948], [-4.589, 5.44, -6.935], [-0.01, 4.342, -6.949], [-4.633, 9.762, -6.921], [-3.049, 4.381, -6.92], [1.54, 5.392, -6.885], [-4.623, 10.879, -5.385], [-6.163, 7.615, -5.388], [-1.529, 6.554, -5.384], [-3.067, 3.278, -5.379], [-4.61, 6.542, -5.391], [-3.071, 7.634, -5.397], [-7.695, 10.88, -5.398], [-6.156, 11.967, -5.383], [-1.542, 2.174, -5.377], [-0.004, 3.258, -5.399], [-6.157, 8.708, -3.848], [-4.618, 9.796, -3.848], [-3.079, 4.354, -3.848], [-1.539, 5.442, -3.848], [-3.079, 8.708, -3.848], [-4.618, 5.442, -3.848], [-9.236, 8.708, -3.848], [-7.696, 9.796, -3.848], [0.0, 4.354, -3.848], [1.539, 5.442, -3.848], [-4.618, 10.884, -2.309], [-6.157, 7.619, -2.309], [-1.539, 6.531, -2.309], [-3.079, 3.265, -2.309], [-4.618, 6.531, -2.309], [-3.079, 7.619, -2.309], [-7.696, 10.884, -2.309], [-6.157, 11.973, -2.309], [-1.539, 2.177, -2.309], [0.0, 3.265, -2.309], [-6.157, 8.708, -0.77], [-4.618, 9.796, -0.77], [-3.079, 4.354, -0.77], [-1.539, 5.442, -0.77], [-3.079, 8.708, -0.77], [-4.618, 5.442, -0.77], [-9.236, 8.708, -0.77], [-7.696, 9.796, -0.77], [0.0, 4.354, -0.77], [1.539, 5.442, -0.77], [-4.618, 10.884, 0.77], [-6.157, 7.619, 0.77], [-1.539, 6.531, 0.77], [-3.079, 3.265, 0.77], [-4.618, 6.531, 0.77], [-3.079, 7.619, 0.77], [-7.696, 10.884, 0.77], [-6.157, 11.973, 0.77], [-1.539, 2.177, 0.77], [0.0, 3.265, 0.77], [-6.157, 8.708, 2.309], [-4.618, 9.796, 2.309], [-3.079, 4.354, 2.309], [-1.539, 5.442, 2.309], [-3.079, 8.708, 2.309], [-4.618, 5.442, 2.309], [-9.236, 8.708, 2.309], [-7.696, 9.796, 2.309], [0.0, 4.354, 2.309], [1.539, 5.442, 2.309], [-4.618, 10.884, 3.848], [-6.157, 7.619, 3.848], [-1.539, 6.531, 3.848], [-3.079, 3.265, 3.848], [-4.618, 6.531, 3.848], [-3.079, 7.619, 3.848], [-7.696, 10.884, 3.848], [-6.157, 11.973, 3.848], [-1.539, 2.177, 3.848], [0.0, 3.265, 3.848], [-6.158, 8.707, 5.395], [-4.618, 9.797, 5.393], [-3.081, 4.353, 5.388], [-1.541, 5.44, 5.389], [-3.08, 8.707, 5.39], [-4.62, 5.442, 5.384], [-9.236, 8.704, 5.393], [-7.698, 9.795, 5.392], [0.0, 4.352, 5.391], [1.539, 5.44, 5.385], [-4.622, 6.529, 6.924], [-1.54, 2.173, 6.926], [-1.542, 6.525, 6.933], [-3.081, 3.26, 6.924], [1.537, 2.17, 6.94], [-4.619, 10.883, 6.942], [-0.001, 3.262, 6.932], [-3.081, 7.616, 6.929], [-6.16, 11.968, 6.936], [-6.158, 7.62, 6.94], [-4.623, 5.441, 8.454], [-3.086, 4.352, 8.458], [1.539, 5.444, 8.461], [-3.084, 8.709, 8.467], [0.004, 4.353, 8.472], [-1.543, 5.435, 8.474], [-0.007, -0.004, 8.477], [-6.158, 8.712, 8.486], [-7.702, 9.79, 8.484], [-4.619, 9.802, 8.488], [-3.089, 3.242, 9.993], [-4.627, 6.528, 9.996], [-1.541, 2.185, 10.004], [-3.085, 7.594, 10.008], [0.006, 3.245, 10.018], [-6.17, 11.948, 10.025], [-1.546, 6.517, 10.031], [-6.156, 7.609, 10.036], [-7.698, 10.861, 10.049], [-4.618, 10.891, 10.054], [-3.09, 4.423, 11.439], [0.005, 4.437, 11.472], [-3.11, 8.784, 11.459], [-0.015, 0.075, 11.478], [-4.634, 5.437, 11.464], [1.532, 5.464, 11.476], [-6.129, 8.792, 11.51], [-1.544, 5.42, 11.521], [-4.619, 9.806, 11.538], [-7.693, 9.751, 11.539], [-3.084, 7.151, 13.486], [-4.653, 5.032, 13.46], [0.269, 2.959, 13.535], [-0.313, 7.1, 13.496], [1.634, 5.348, 13.542], [-6.414, 11.552, 13.603], [-1.661, 4.832, 13.618], [-7.79, 9.273, 13.635], [-4.48, 9.692, 13.699], [-5.848, 7.354, 13.72], [-1.436, 2.928, 15.828], [0.107, 5.075, 15.787], [-4.685, 11.497, 15.845], [-3.457, 4.401, 15.848], [-6.21, 9.292, 15.857], [-1.92, 6.534, 15.941], [2.428, 4.134, 15.938], [-4.034, 7.907, 15.916], [-5.622, 5.696, 15.944], [0.869, 1.888, 15.997], [-0.114, 7.013, 18.046], [-3.771, 6.185, 18.042], [-4.398, 9.689, 18.012], [-8.088, 8.771, 18.078], [0.509, 3.529, 18.062], [-1.647, 4.825, 18.064], [-2.24, 8.364, 18.107], [-5.922, 7.496, 17.977], [-6.558, 10.967, 18.074], [-1.031, 1.36, 18.108], [0.192, 5.269, 20.242], [-3.487, 4.438, 20.274], [-4.091, 7.906, 20.274], [-4.707, 11.401, 20.291], [0.829, 1.818, 20.289], [-1.946, 6.6, 20.27], [-5.63, 5.753, 20.264], [-6.248, 9.213, 20.252], [2.374, 3.994, 20.286], [-1.353, 3.105, 20.264], [-1.648, 4.841, 22.451], [-2.267, 8.311, 22.484], [-5.954, 7.479, 22.504], [-6.553, 10.967, 22.518], [-1.02, 1.364, 22.457], [-0.109, 7.026, 22.441], [-3.803, 6.156, 22.52], [-4.409, 9.625, 22.457], [-8.089, 8.81, 22.528], [0.517, 3.549, 22.466]]}}, {"contact_face": "(110)", "contact_strains_percent": [2.2, -5.9], "area_angstrom2": 67.0, "formula": "C70Ga48Si70Ti20", "electron_barrier_eV": 0.36, "hole_barrier_eV": 1.86, "interface_energy_J_per_m2": 2.35, "rough_electron_barriers_at_the_semiconductors_upper_and_lower_faces_from_the_field_in_its_middle_eV": [0.24, 0.48], "k_mesh": [6, 2, 1], "largest_force_eV_per_angstrom": 0.077, "relaxation_settled": true, "thickest_mixed_layer_angstrom": 0.0, "contact_atoms": 68, "contact_atoms_over_3.6_angstrom_from_the_semiconductors": 48, "structure_from_the_learned_potential": {"lattice_angstrom": [[3.079, 4.354, 0.0], [-9.236, 8.707, 0.0], [-3.206, 3.964, 37.635]], "species": ["Ga", "Ti", "Ga", "Ti", "Ga", "Ti", "Ga", "Ga", "Ga", "Ga", "Ga", "Ga", "Ti", "Ga", "Ti", "Ga", "Ti", "Ga", "Ti", "C", "C", "C", "Si", "C", "Si", "Si", "C", "Si", "Si", "Si", "C", "Si", "C", "Si", "Si", "C", "Si", "C", "C", "C", "C", "Si", "C", "C", "Si", "Si", "C", "Si", "Si", "Si", "C", "Si", "C", "Si", "C", "Si", "C", "Si", "C", "Si", "C", "Si", "C", "Si", "C", "Si", "C", "Si", "C", "Si", "C", "Si", "C", "Si", "C", "Si", "C", "Si", "C", "Si", "C", "Si", "C", "Si", "C", "Si", "C", "Si", "C", "Si", "C", "Si", "C", "Si", "C", "Si", "C", "Si", "C", "Si", "C", "Si", "C", "Si", "C", "Si", "C", "Si", "C", "Si", "C", "Si", "C", "Si", "C", "Si", "C", "Si", "C", "Si", "C", "Si", "C", "Si", "C", "Si", "C", "Si", "C", "Si", "Si", "Si", "Si", "C", "C", "Si", "C", "C", "C", "Si", "C", "Si", "C", "Si", "C", "C", "C", "Si", "Si", "Si", "C", "Si", "C", "Si", "Si", "C", "Si", "C", "C", "Ti", "Ti", "Ga", "Ga", "Ga", "Ti", "Ti", "Ga", "Ga", "Ga", "Ga", "Ga", "Ga", "Ga", "Ti", "Ti", "Ti", "Ga", "Ga", "Ga", "Ga", "Ga", "Ga", "Ga", "Ga", "Ga", "Ga", "Ga", "Ti", "Ti", "Ti", "Ga", "Ga", "Ga", "Ga", "Ga", "Ga", "Ga", "Ga", "Ga", "Ti", "Ti", "Ti", "Ga", "Ga", "Ga", "Ga", "Ga", "Ga"], "cartesian_positions_angstrom": [[1.202, 4.839, -14.884], [-4.494, 11.392, -14.876], [-4.018, 5.096, -14.793], [-2.322, 7.159, -14.848], [-5.807, 9.055, -14.499], [-0.365, 2.662, -14.743], [-7.053, 11.341, -13.749], [0.165, 7.094, -13.65], [-1.387, 4.912, -13.598], [-8.561, 9.038, -13.484], [-3.386, 9.539, -13.467], [-6.058, 7.539, -12.338], [1.361, 4.852, -12.152], [-3.42, 7.392, -12.166], [-4.257, 4.782, -12.072], [0.806, 2.238, -11.657], [-5.547, 10.988, -11.649], [-1.07, 6.459, -11.497], [-1.573, 3.354, -11.52], [1.556, 5.54, -10.068], [-4.626, 5.412, -10.064], [-4.686, 9.821, -10.068], [-6.199, 8.714, -10.06], [-7.672, 9.861, -10.04], [-3.137, 8.773, -10.054], [0.036, 0.046, -10.048], [-1.519, 5.341, -9.886], [0.081, 4.399, -9.846], [-3.116, 4.383, -9.82], [-4.628, 6.521, -8.552], [-6.173, 7.601, -8.528], [-4.642, 10.881, -8.522], [-3.091, 7.613, -8.524], [-1.523, 2.182, -8.476], [-7.663, 10.889, -8.469], [-6.153, 12.003, -8.481], [-1.562, 6.51, -8.426], [0.039, 3.24, -8.4], [-3.095, 3.216, -8.386], [-4.627, 5.447, -6.965], [-4.624, 9.798, -6.96], [-3.087, 8.708, -6.96], [1.547, 5.446, -6.933], [-7.68, 9.792, -6.937], [-6.152, 8.698, -6.956], [0.01, 0.01, -6.931], [-1.55, 5.43, -6.895], [0.008, 4.359, -6.89], [-3.093, 4.351, -6.887], [-4.618, 10.88, -5.401], [-6.157, 7.617, -5.405], [-1.548, 6.534, -5.373], [-3.084, 3.259, -5.368], [-4.622, 6.529, -5.404], [-3.083, 7.625, -5.405], [-7.687, 10.881, -5.39], [-6.154, 11.975, -5.395], [-1.537, 2.179, -5.384], [0.006, 3.26, -5.374], [-6.157, 8.708, -3.848], [-4.618, 9.796, -3.848], [-3.079, 4.354, -3.848], [-1.539, 5.442, -3.848], [-3.079, 8.708, -3.848], [-4.618, 5.442, -3.848], [-9.236, 8.708, -3.848], [-7.696, 9.796, -3.848], [0.0, 4.354, -3.848], [1.539, 5.442, -3.848], [-4.618, 10.884, -2.309], [-6.157, 7.619, -2.309], [-1.539, 6.531, -2.309], [-3.079, 3.265, -2.309], [-4.618, 6.531, -2.309], [-3.079, 7.619, -2.309], [-7.696, 10.884, -2.309], [-6.157, 11.973, -2.309], [-1.539, 2.177, -2.309], [0.0, 3.265, -2.309], [-6.157, 8.708, -0.77], [-4.618, 9.796, -0.77], [-3.079, 4.354, -0.77], [-1.539, 5.442, -0.77], [-3.079, 8.708, -0.77], [-4.618, 5.442, -0.77], [-9.236, 8.708, -0.77], [-7.696, 9.796, -0.77], [0.0, 4.354, -0.77], [1.539, 5.442, -0.77], [-4.618, 10.884, 0.77], [-6.157, 7.619, 0.77], [-1.539, 6.531, 0.77], [-3.079, 3.265, 0.77], [-4.618, 6.531, 0.77], [-3.079, 7.619, 0.77], [-7.696, 10.884, 0.77], [-6.157, 11.973, 0.77], [-1.539, 2.177, 0.77], [0.0, 3.265, 0.77], [-6.157, 8.708, 2.309], [-4.618, 9.796, 2.309], [-3.079, 4.354, 2.309], [-1.539, 5.442, 2.309], [-3.079, 8.708, 2.309], [-4.618, 5.442, 2.309], [-9.236, 8.708, 2.309], [-7.696, 9.796, 2.309], [0.0, 4.354, 2.309], [1.539, 5.442, 2.309], [-4.618, 10.884, 3.848], [-6.157, 7.619, 3.848], [-1.539, 6.531, 3.848], [-3.079, 3.265, 3.848], [-4.618, 6.531, 3.848], [-3.079, 7.619, 3.848], [-7.696, 10.884, 3.848], [-6.157, 11.973, 3.848], [-1.539, 2.177, 3.848], [0.0, 3.265, 3.848], [-6.159, 8.716, 5.372], [-4.615, 9.798, 5.396], [-3.078, 4.346, 5.388], [-1.539, 5.435, 5.396], [-3.078, 8.703, 5.379], [-4.62, 5.434, 5.384], [-9.233, 8.706, 5.396], [-7.696, 9.802, 5.4], [-0.002, 4.346, 5.391], [1.538, 5.433, 5.392], [-4.621, 6.524, 6.906], [-4.613, 10.899, 6.923], [-1.544, 2.158, 6.93], [-1.531, 6.515, 6.935], [-3.08, 7.594, 6.916], [-6.151, 7.628, 6.912], [1.533, 2.19, 6.94], [-3.074, 3.252, 6.935], [-0.014, 3.255, 6.94], [-6.153, 11.979, 6.958], [-6.17, 8.768, 8.403], [-4.613, 5.386, 8.42], [-3.062, 8.676, 8.429], [1.514, 5.398, 8.465], [-3.059, 4.337, 8.473], [-4.589, 9.794, 8.48], [-1.534, 5.431, 8.501], [-7.71, 9.826, 8.503], [-0.019, 4.311, 8.502], [-0.004, 0.007, 8.525], [-4.558, 11.082, 9.893], [-6.075, 7.676, 9.903], [-4.658, 6.405, 9.966], [-3.117, 7.599, 9.972], [-1.526, 6.615, 10.015], [-1.579, 2.083, 10.021], [-3.044, 3.309, 10.043], [1.523, 2.247, 10.063], [-6.153, 12.014, 10.05], [-0.073, 3.242, 10.07], [-4.626, 8.812, 10.763], [-1.57, 4.407, 11.244], [-7.254, 8.912, 11.772], [-4.518, 4.472, 11.787], [0.943, 4.951, 11.902], [-5.835, 11.119, 12.039], [-3.228, 6.752, 12.101], [-6.12, 6.626, 13.156], [-0.888, 6.58, 13.307], [-4.605, 8.832, 13.312], [1.059, 2.398, 13.373], [2.769, 4.522, 13.501], [-2.581, 4.515, 13.597], [-1.43, 2.325, 14.498], [-1.98, 8.84, 14.639], [-7.141, 8.838, 14.668], [0.07, 4.505, 14.677], [-5.598, 11.005, 14.742], [-3.546, 6.709, 14.765], [1.093, 2.322, 16.055], [-0.961, 6.666, 16.009], [-6.104, 6.666, 15.945], [2.626, 4.514, 16.106], [-2.518, 4.486, 16.146], [-4.57, 8.852, 16.036], [-7.119, 8.838, 17.384], [0.057, 4.483, 17.392], [-2.003, 8.855, 17.365], [-1.492, 2.314, 17.405], [-3.547, 6.68, 17.439], [-5.587, 11.02, 17.422], [2.632, 4.502, 18.749], [-2.529, 4.487, 18.773], [-4.565, 8.846, 18.729], [1.089, 2.329, 18.797], [-0.987, 6.66, 18.727], [-6.108, 6.674, 18.715], [-5.567, 11.025, 20.103], [-1.485, 2.302, 20.106], [-3.548, 6.664, 20.146], [0.042, 4.485, 20.15], [-2.016, 8.849, 20.064], [-7.127, 8.858, 20.093], [1.1, 2.356, 21.464], [-0.989, 6.65, 21.343], [-6.104, 6.692, 21.384], [2.623, 4.511, 21.474], [-2.504, 4.487, 21.498], [-4.581, 8.849, 21.461]]}, "structure_relaxed_in_r2scan": {"lattice_angstrom": [[3.079, 4.354, 0.0], [-9.236, 8.707, 0.0], [-3.226, 3.959, 37.554]], "species": ["Ga", "Ti", "Ga", "Ti", "Ga", "Ti", "Ga", "Ga", "Ga", "Ga", "Ga", "Ga", "Ti", "Ga", "Ti", "Ga", "Ti", "Ga", "Ti", "C", "C", "C", "Si", "C", "Si", "Si", "C", "Si", "Si", "Si", "C", "Si", "C", "Si", "Si", "C", "Si", "C", "C", "C", "C", "Si", "C", "C", "Si", "Si", "C", "Si", "Si", "Si", "C", "Si", "C", "Si", "C", "Si", "C", "Si", "C", "Si", "C", "Si", "C", "Si", "C", "Si", "C", "Si", "C", "Si", "C", "Si", "C", "Si", "C", "Si", "C", "Si", "C", "Si", "C", "Si", "C", "Si", "C", "Si", "C", "Si", "C", "Si", "C", "Si", "C", "Si", "C", "Si", "C", "Si", "C", "Si", "C", "Si", "C", "Si", "C", "Si", "C", "Si", "C", "Si", "C", "Si", "C", "Si", "C", "Si", "C", "Si", "C", "Si", "C", "Si", "C", "Si", "C", "Si", "C", "Si", "C", "Si", "Si", "Si", "Si", "C", "C", "Si", "C", "C", "C", "Si", "C", "Si", "C", "Si", "C", "C", "C", "Si", "Si", "Si", "C", "Si", "C", "Si", "Si", "C", "Si", "C", "C", "Ti", "Ti", "Ga", "Ga", "Ga", "Ti", "Ti", "Ga", "Ga", "Ga", "Ga", "Ga", "Ga", "Ga", "Ti", "Ti", "Ti", "Ga", "Ga", "Ga", "Ga", "Ga", "Ga", "Ga", "Ga", "Ga", "Ga", "Ga", "Ti", "Ti", "Ti", "Ga", "Ga", "Ga", "Ga", "Ga", "Ga", "Ga", "Ga", "Ga", "Ti", "Ti", "Ti", "Ga", "Ga", "Ga", "Ga", "Ga", "Ga"], "cartesian_positions_angstrom": [[1.218, 4.829, -14.839], [-4.448, 11.42, -14.865], [-3.968, 5.136, -14.752], [-2.258, 7.188, -14.71], [-5.747, 9.088, -14.475], [-0.337, 2.642, -14.653], [-7.037, 11.305, -13.743], [0.229, 7.111, -13.59], [-1.31, 4.871, -13.586], [-8.553, 9.011, -13.434], [-3.305, 9.598, -13.488], [-6.082, 7.625, -12.334], [1.406, 4.844, -12.131], [-3.5, 7.484, -12.183], [-4.223, 4.825, -12.051], [0.887, 2.249, -11.616], [-5.427, 10.893, -11.75], [-1.205, 6.436, -11.598], [-1.562, 3.392, -11.454], [1.574, 5.568, -10.068], [-4.624, 5.414, -10.026], [-4.679, 9.832, -10.048], [-6.204, 8.739, -10.067], [-7.702, 9.85, -10.007], [-3.136, 8.777, -10.066], [0.036, 0.019, -10.05], [-1.53, 5.307, -9.925], [0.106, 4.434, -9.85], [-3.149, 4.37, -9.797], [-4.636, 6.534, -8.542], [-6.177, 7.616, -8.527], [-4.643, 10.891, -8.518], [-3.09, 7.608, -8.526], [-1.514, 2.188, -8.469], [-7.674, 10.891, -8.459], [-6.166, 11.997, -8.468], [-1.57, 6.494, -8.443], [0.037, 3.264, -8.405], [-3.1, 3.202, -8.38], [-4.629, 5.45, -6.957], [-4.622, 9.799, -6.956], [-3.087, 8.708, -6.965], [1.55, 5.452, -6.925], [-7.686, 9.795, -6.927], [-6.155, 8.703, -6.959], [0.008, 0.008, -6.93], [-1.556, 5.423, -6.903], [0.01, 4.364, -6.89], [-3.103, 4.347, -6.886], [-4.617, 10.879, -5.404], [-6.159, 7.62, -5.403], [-1.551, 6.532, -5.379], [-3.086, 3.257, -5.366], [-4.625, 6.531, -5.404], [-3.084, 7.623, -5.403], [-7.687, 10.882, -5.389], [-6.153, 11.974, -5.389], [-1.536, 2.182, -5.383], [0.005, 3.264, -5.372], [-6.157, 8.708, -3.848], [-4.618, 9.796, -3.848], [-3.079, 4.354, -3.848], [-1.539, 5.442, -3.848], [-3.079, 8.708, -3.848], [-4.618, 5.442, -3.848], [-9.236, 8.708, -3.848], [-7.696, 9.796, -3.848], [0.0, 4.354, -3.848], [1.539, 5.442, -3.848], [-4.618, 10.884, -2.309], [-6.157, 7.619, -2.309], [-1.539, 6.531, -2.309], [-3.079, 3.265, -2.309], [-4.618, 6.531, -2.309], [-3.079, 7.619, -2.309], [-7.696, 10.884, -2.309], [-6.157, 11.973, -2.309], [-1.539, 2.177, -2.309], [0.0, 3.265, -2.309], [-6.157, 8.708, -0.77], [-4.618, 9.796, -0.77], [-3.079, 4.354, -0.77], [-1.539, 5.442, -0.77], [-3.079, 8.708, -0.77], [-4.618, 5.442, -0.77], [-9.236, 8.708, -0.77], [-7.696, 9.796, -0.77], [0.0, 4.354, -0.77], [1.539, 5.442, -0.77], [-4.618, 10.884, 0.77], [-6.157, 7.619, 0.77], [-1.539, 6.531, 0.77], [-3.079, 3.265, 0.77], [-4.618, 6.531, 0.77], [-3.079, 7.619, 0.77], [-7.696, 10.884, 0.77], [-6.157, 11.973, 0.77], [-1.539, 2.177, 0.77], [0.0, 3.265, 0.77], [-6.157, 8.708, 2.309], [-4.618, 9.796, 2.309], [-3.079, 4.354, 2.309], [-1.539, 5.442, 2.309], [-3.079, 8.708, 2.309], [-4.618, 5.442, 2.309], [-9.236, 8.708, 2.309], [-7.696, 9.796, 2.309], [0.0, 4.354, 2.309], [1.539, 5.442, 2.309], [-4.618, 10.884, 3.848], [-6.157, 7.619, 3.848], [-1.539, 6.531, 3.848], [-3.079, 3.265, 3.848], [-4.618, 6.531, 3.848], [-3.079, 7.619, 3.848], [-7.696, 10.884, 3.848], [-6.157, 11.973, 3.848], [-1.539, 2.177, 3.848], [0.0, 3.265, 3.848], [-6.164, 8.714, 5.373], [-4.62, 9.794, 5.392], [-3.08, 4.348, 5.39], [-1.543, 5.439, 5.392], [-3.082, 8.703, 5.385], [-4.623, 5.434, 5.382], [-9.236, 8.706, 5.397], [-7.7, 9.802, 5.394], [-0.005, 4.348, 5.396], [1.535, 5.435, 5.39], [-4.626, 6.52, 6.914], [-4.623, 10.892, 6.924], [-1.552, 2.161, 6.933], [-1.537, 6.522, 6.936], [-3.088, 7.598, 6.921], [-6.16, 7.62, 6.9], [1.529, 2.189, 6.943], [-3.08, 3.257, 6.929], [-0.019, 3.258, 6.942], [-6.159, 11.978, 6.948], [-6.187, 8.744, 8.4], [-4.621, 5.386, 8.423], [-3.072, 8.669, 8.451], [1.51, 5.406, 8.462], [-3.065, 4.34, 8.475], [-4.605, 9.779, 8.474], [-1.545, 5.444, 8.49], [-7.715, 9.82, 8.487], [-0.027, 4.318, 8.511], [-0.01, 0.007, 8.518], [-4.599, 11.065, 9.894], [-6.117, 7.626, 9.874], [-4.667, 6.383, 9.983], [-3.129, 7.604, 9.99], [-1.523, 6.617, 10.036], [-1.584, 2.069, 10.033], [-3.05, 3.296, 10.025], [1.536, 2.228, 10.061], [-6.168, 12.01, 10.015], [-0.063, 3.24, 10.084], [-4.736, 8.769, 10.76], [-1.59, 4.386, 11.243], [-7.38, 9.034, 11.819], [-4.56, 4.544, 11.833], [0.954, 4.91, 11.88], [-5.835, 11.135, 12.053], [-3.233, 6.778, 12.087], [-6.047, 6.739, 13.232], [-0.881, 6.552, 13.273], [-4.482, 8.935, 13.32], [1.098, 2.418, 13.444], [2.772, 4.539, 13.538], [-2.541, 4.516, 13.585], [-1.408, 2.34, 14.479], [-1.947, 8.877, 14.632], [-7.091, 8.879, 14.65], [0.109, 4.52, 14.675], [-5.544, 11.046, 14.75], [-3.492, 6.733, 14.76], [1.142, 2.346, 16.082], [-0.922, 6.696, 15.983], [-6.052, 6.703, 15.969], [2.671, 4.534, 16.122], [-2.484, 4.519, 16.122], [-4.518, 8.887, 16.021], [-7.07, 8.87, 17.376], [0.103, 4.514, 17.385], [-1.973, 8.888, 17.354], [-1.448, 2.344, 17.361], [-3.508, 6.706, 17.424], [-5.541, 11.058, 17.425], [2.673, 4.535, 18.74], [-2.493, 4.504, 18.742], [-4.526, 8.873, 18.701], [1.138, 2.362, 18.785], [-0.958, 6.675, 18.688], [-6.062, 6.7, 18.706], [-5.548, 11.054, 20.116], [-1.425, 2.33, 20.05], [-3.499, 6.674, 20.131], [0.088, 4.519, 20.137], [-1.986, 8.876, 20.04], [-7.083, 8.875, 20.058], [1.127, 2.364, 21.443], [-0.926, 6.707, 21.283], [-6.068, 6.714, 21.378], [2.671, 4.521, 21.434], [-2.44, 4.521, 21.47], [-4.552, 8.863, 21.4]]}}, {"contact_face": "(103)", "contact_strains_percent": [4.5, -4.4], "area_angstrom2": 53.6, "formula": "C48Ga33Si48Ti13", "electron_barrier_eV": 0.59, "hole_barrier_eV": 1.63, "interface_energy_J_per_m2": 2.37, "rough_electron_barriers_at_the_semiconductors_upper_and_lower_faces_from_the_field_in_its_middle_eV": [0.93, 0.26], "k_mesh": [4, 4, 1], "largest_force_eV_per_angstrom": 0.049, "relaxation_settled": true, "thickest_mixed_layer_angstrom": 0.0, "contact_atoms": 46, "contact_atoms_over_3.6_angstrom_from_the_semiconductors": 30, "structure_from_the_learned_potential": {"lattice_angstrom": [[6.157, 4.354, 0.0], [-6.157, 4.354, 0.0], [0.484, -3.348, 32.447]], "species": ["Ti", "Ti", "Ga", "Ga", "Ga", "Ga", "Ga", "Ga", "Ti", "Ga", "Ti", "Ti", "Si", "C", "Si", "Si", "C", "C", "C", "Si", "C", "C", "Si", "Si", "Si", "C", "Si", "C", "Si", "C", "Si", "C", "Si", "C", "Si", "C", "Si", "C", "Si", "C", "Si", "C", "Si", "C", "Si", "C", "Si", "C", "Si", "C", "Si", "C", "Si", "C", "Si", "C", "Si", "C", "Si", "C", "Si", "C", "Si", "C", "Si", "C", "Si", "C", "Si", "C", "Si", "C", "Si", "C", "Si", "C", "Si", "C", "Si", "C", "Si", "C", "Si", "C", "Si", "C", "Si", "C", "Si", "C", "Si", "C", "C", "Si", "Si", "C", "Si", "C", "Si", "C", "Si", "C", "C", "Si", "Si", "C", "C", "Si", "Ga", "Ga", "Ti", "Ti", "Ga", "Ga", "Ga", "Ga", "Ga", "Ga", "Ti", "Ti", "Ga", "Ga", "Ga", "Ga", "Ga", "Ga", "Ti", "Ti", "Ga", "Ga", "Ga", "Ga", "Ga", "Ga", "Ti", "Ti", "Ga", "Ga", "Ga", "Ga", "Ga", "Ga"], "cartesian_positions_angstrom": [[2.35, 2.28, -12.867], [5.592, 4.484, -12.614], [-2.213, 4.449, -12.146], [1.14, 6.75, -11.913], [3.099, 4.461, -11.812], [-0.138, 2.705, -11.497], [-1.424, 6.65, -11.118], [-4.4, 5.157, -10.744], [-2.775, 2.287, -10.501], [5.472, 4.623, -9.954], [1.574, 4.298, -9.751], [-1.481, 4.395, -9.544], [1.51, 6.648, -8.559], [-2.988, 3.237, -8.505], [-1.594, 6.719, -8.503], [1.536, 2.059, -8.46], [2.958, 3.306, -8.472], [0.045, 3.276, -8.455], [-0.046, 7.722, -8.43], [-1.441, 2.092, -8.359], [-1.549, 5.427, -7.027], [1.535, 5.492, -6.974], [-3.071, 4.32, -6.96], [3.045, 4.373, -6.939], [0.027, 4.379, -6.932], [-4.612, 5.392, -6.903], [-0.003, -0.016, -6.879], [4.621, 5.406, -6.842], [1.541, 6.535, -5.391], [0.004, 3.274, -5.396], [-1.547, 6.523, -5.413], [-3.072, 3.267, -5.396], [-1.538, 2.185, -5.359], [3.072, 3.266, -5.403], [1.545, 2.176, -5.385], [-0.003, 7.597, -5.371], [-3.079, 4.354, -3.848], [1.539, 5.442, -3.848], [0.0, 0.0, -3.848], [-1.539, 5.442, -3.848], [0.0, 4.354, -3.848], [-1.539, 1.088, -3.848], [3.079, 4.354, -3.848], [1.539, 1.088, -3.848], [-1.539, 6.531, -2.309], [-3.079, 3.265, -2.309], [1.539, 2.177, -2.309], [0.0, 7.619, -2.309], [1.539, 6.531, -2.309], [0.0, 3.265, -2.309], [-1.539, 2.177, -2.309], [3.079, 3.265, -2.309], [-6.157, 4.354, -0.77], [-1.539, 5.442, -0.77], [3.079, 4.354, -0.77], [1.539, 1.088, -0.77], [-3.079, 4.354, -0.77], [1.539, 5.442, -0.77], [0.0, 4.354, -0.77], [-1.539, 1.088, -0.77], [1.539, 2.177, 0.77], [0.0, 7.619, 0.77], [-1.539, 2.177, 0.77], [3.079, 3.265, 0.77], [-1.539, 6.531, 0.77], [-3.079, 3.265, 0.77], [1.539, 6.531, 0.77], [0.0, 3.265, 0.77], [3.079, 4.354, 2.309], [1.539, 1.088, 2.309], [0.0, 4.354, 2.309], [-1.539, 1.088, 2.309], [-6.157, 4.354, 2.309], [-1.539, 5.442, 2.309], [-3.079, 4.354, 2.309], [1.539, 5.442, 2.309], [-1.539, 2.177, 3.848], [3.079, 3.265, 3.848], [1.539, 6.531, 3.848], [0.0, 3.265, 3.848], [1.539, 2.177, 3.848], [0.0, 7.619, 3.848], [-1.539, 6.531, 3.848], [-3.079, 3.265, 3.848], [0.002, 4.358, 5.383], [-1.545, 1.085, 5.384], [-3.081, 4.36, 5.399], [1.548, 5.438, 5.373], [3.078, 4.346, 5.398], [-4.618, 5.45, 5.408], [0.002, 0.003, 5.38], [-1.543, 5.442, 5.394], [0.006, 7.577, 6.893], [-1.54, 2.183, 6.918], [1.555, 6.505, 6.915], [-0.006, 3.259, 6.91], [-1.554, 6.528, 6.95], [3.076, 3.268, 6.96], [1.536, 2.178, 6.976], [-3.078, 3.267, 6.967], [6.109, 4.342, 8.378], [1.546, 5.369, 8.407], [-1.508, 1.116, 8.436], [-0.047, 4.387, 8.434], [-3.04, 4.429, 8.481], [-4.651, 5.406, 8.511], [-1.541, 5.52, 8.522], [3.123, 4.37, 8.544], [1.112, 6.642, 9.856], [-0.653, 2.432, 9.881], [-1.592, 6.941, 10.294], [-4.799, 4.892, 10.523], [-2.902, 2.943, 11.04], [2.035, 3.058, 11.115], [-0.014, 4.877, 11.306], [4.993, 4.838, 11.669], [-2.486, 5.121, 12.198], [0.64, 7.214, 12.378], [-0.644, 2.814, 12.732], [2.484, 5.102, 12.807], [-4.958, 5.143, 13.39], [-1.943, 7.267, 13.385], [-3.113, 2.998, 13.924], [-0.022, 5.053, 14.019], [4.872, 5.177, 14.513], [1.803, 3.008, 14.481], [-2.534, 5.21, 15.111], [0.53, 7.361, 15.123], [-0.748, 3.048, 15.7], [2.347, 5.222, 15.675], [1.091, 0.92, 16.22], [4.204, 3.095, 16.253], [-3.203, 3.107, 16.801], [-0.101, 5.302, 16.884], [1.708, 3.139, 17.38], [4.74, 5.337, 17.436], [-2.652, 5.334, 17.916], [0.438, 7.568, 18.04], [-0.721, 3.216, 18.589], [2.264, 5.361, 18.576], [1.106, 1.148, 19.077], [4.117, 3.223, 19.116]]}, "structure_relaxed_in_r2scan": {"lattice_angstrom": [[6.157, 4.354, 0.0], [-6.157, 4.354, 0.0], [0.531, -3.365, 32.497]], "species": ["Ti", "Ti", "Ga", "Ga", "Ga", "Ga", "Ga", "Ga", "Ti", "Ga", "Ti", "Ti", "Si", "C", "Si", "Si", "C", "C", "C", "Si", "C", "C", "Si", "Si", "Si", "C", "Si", "C", "Si", "C", "Si", "C", "Si", "C", "Si", "C", "Si", "C", "Si", "C", "Si", "C", "Si", "C", "Si", "C", "Si", "C", "Si", "C", "Si", "C", "Si", "C", "Si", "C", "Si", "C", "Si", "C", "Si", "C", "Si", "C", "Si", "C", "Si", "C", "Si", "C", "Si", "C", "Si", "C", "Si", "C", "Si", "C", "Si", "C", "Si", "C", "Si", "C", "Si", "C", "Si", "C", "Si", "C", "Si", "C", "C", "Si", "Si", "C", "Si", "C", "Si", "C", "Si", "C", "C", "Si", "Si", "C", "C", "Si", "Ga", "Ga", "Ti", "Ti", "Ga", "Ga", "Ga", "Ga", "Ga", "Ga", "Ti", "Ti", "Ga", "Ga", "Ga", "Ga", "Ga", "Ga", "Ti", "Ti", "Ga", "Ga", "Ga", "Ga", "Ga", "Ga", "Ti", "Ti", "Ga", "Ga", "Ga", "Ga", "Ga", "Ga"], "cartesian_positions_angstrom": [[2.324, 2.317, -12.908], [5.579, 4.486, -12.636], [-2.357, 4.47, -12.107], [1.162, 6.732, -12.041], [3.099, 4.48, -11.88], [-0.219, 2.735, -11.574], [-1.381, 6.62, -11.143], [-4.437, 5.433, -10.734], [-2.81, 2.29, -10.507], [5.533, 4.577, -9.989], [1.644, 4.217, -9.858], [-1.452, 4.372, -9.567], [1.504, 6.583, -8.552], [-3.001, 3.237, -8.545], [-1.592, 6.684, -8.495], [1.549, 2.07, -8.45], [2.98, 3.304, -8.468], [0.056, 3.288, -8.452], [-0.041, 7.69, -8.436], [-1.428, 2.052, -8.425], [-1.548, 5.424, -7.001], [1.533, 5.492, -6.938], [-3.067, 4.31, -6.969], [3.048, 4.378, -6.942], [0.031, 4.371, -6.928], [-4.612, 5.39, -6.907], [-0.002, -0.021, -6.891], [4.626, 5.422, -6.864], [1.54, 6.54, -5.383], [0.006, 3.27, -5.39], [-1.546, 6.526, -5.407], [-3.073, 3.266, -5.397], [-1.537, 2.184, -5.367], [3.076, 3.269, -5.401], [1.547, 2.175, -5.385], [-0.005, 7.604, -5.37], [-3.079, 4.354, -3.848], [1.539, 5.442, -3.848], [0.0, 0.0, -3.848], [-1.539, 5.442, -3.848], [0.0, 4.354, -3.848], [-1.539, 1.088, -3.848], [3.079, 4.354, -3.848], [1.539, 1.088, -3.848], [-1.539, 6.531, -2.309], [-3.079, 3.265, -2.309], [1.539, 2.177, -2.309], [0.0, 7.619, -2.309], [1.539, 6.531, -2.309], [0.0, 3.265, -2.309], [-1.539, 2.177, -2.309], [3.079, 3.265, -2.309], [-6.157, 4.354, -0.77], [-1.539, 5.442, -0.77], [3.079, 4.354, -0.77], [1.539, 1.088, -0.77], [-3.079, 4.354, -0.77], [1.539, 5.442, -0.77], [0.0, 4.354, -0.77], [-1.539, 1.088, -0.77], [1.539, 2.177, 0.77], [0.0, 7.619, 0.77], [-1.539, 2.177, 0.77], [3.079, 3.265, 0.77], [-1.539, 6.531, 0.77], [-3.079, 3.265, 0.77], [1.539, 6.531, 0.77], [0.0, 3.265, 0.77], [3.079, 4.354, 2.309], [1.539, 1.088, 2.309], [0.0, 4.354, 2.309], [-1.539, 1.088, 2.309], [-6.157, 4.354, 2.309], [-1.539, 5.442, 2.309], [-3.079, 4.354, 2.309], [1.539, 5.442, 2.309], [-1.539, 2.177, 3.848], [3.079, 3.265, 3.848], [1.539, 6.531, 3.848], [0.0, 3.265, 3.848], [1.539, 2.177, 3.848], [0.0, 7.619, 3.848], [-1.539, 6.531, 3.848], [-3.079, 3.265, 3.848], [0.005, 4.364, 5.372], [-1.547, 1.085, 5.378], [-3.085, 4.364, 5.397], [1.545, 5.447, 5.377], [3.072, 4.349, 5.401], [-4.62, 5.449, 5.406], [-0.0, 0.0, 5.39], [-1.544, 5.441, 5.392], [-0.0, 7.581, 6.907], [-1.543, 2.202, 6.898], [1.549, 6.505, 6.934], [-0.005, 3.271, 6.881], [-1.558, 6.532, 6.946], [3.078, 3.27, 6.958], [1.531, 2.183, 6.969], [-3.088, 3.28, 6.965], [6.068, 4.332, 8.418], [1.551, 5.359, 8.426], [-1.507, 1.166, 8.411], [-0.047, 4.372, 8.419], [-3.059, 4.446, 8.469], [-4.687, 5.404, 8.513], [-1.548, 5.509, 8.519], [3.156, 4.37, 8.556], [1.178, 6.56, 9.943], [-0.594, 2.457, 9.841], [-1.593, 6.876, 10.244], [-4.796, 4.837, 10.526], [-2.845, 2.875, 11.07], [2.062, 3.013, 11.112], [-0.017, 4.833, 11.307], [4.945, 4.833, 11.542], [-2.469, 5.117, 12.185], [0.634, 7.213, 12.389], [-0.555, 2.758, 12.702], [2.481, 5.076, 12.787], [-4.946, 5.129, 13.386], [-1.922, 7.246, 13.408], [-3.085, 2.996, 13.905], [-0.025, 5.025, 13.991], [4.891, 5.156, 14.48], [1.812, 2.989, 14.509], [-2.509, 5.2, 15.132], [0.542, 7.34, 15.109], [-0.733, 3.018, 15.706], [2.35, 5.214, 15.682], [1.115, 0.896, 16.227], [4.202, 3.111, 16.255], [-3.167, 3.107, 16.801], [-0.103, 5.289, 16.862], [1.709, 3.134, 17.404], [4.774, 5.338, 17.453], [-2.641, 5.353, 17.919], [0.451, 7.534, 18.047], [-0.718, 3.203, 18.633], [2.282, 5.369, 18.57], [1.122, 1.122, 19.066], [4.176, 3.253, 19.106]]}}], "notes_on_the_results": {"notes": ["the search could add or remove atoms at the chemical potentials given, as if from a reservoir, and the interface energy includes what that gained; had the two crystals been their only source, with pure elements left over, the same cells would give 2.59 J/m², or less if those elements reacted in turn"]}, "run_times": ["structure search with the learned potential PET-MAD, 4 runs (142 to 210 atoms): 560 to 1,268 s each on 16 vCPUs (AMD EPYC, Intel Xeon).", "r²SCAN relaxation in our DFT code, 3 runs (142 to 210 atoms): 109 to 451 s each on 16 vCPUs (AMD EPYC).", "r²SCAN single point in our DFT code (210 atoms): 1,340 s on 16 vCPUs (Intel Xeon).", "r²SCAN single point in our DFT code, 2 runs (142 to 208 atoms): 135 to 143 s each on 16 vCPUs (AMD EPYC, Intel Xeon)."]}